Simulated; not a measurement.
{"material": "Al0.67Sc0.33N with In on 16.7% of the cation sites, stress-free", "wanted": "its permittivity, stiffness and piezoelectric constants", "series": ["Wurtzites with 8 In on cation sites, in a cell of 48 formula units, stress-free: the host changes", "Al0.67Sc0.33N with 8 X on cation sites, in a cell of 48 formula units, stress-free: the element X changes", "Al0.67Sc0.33N with n In on cation sites, in a cell of 48 formula units, stress-free: the number n changes"], "method": "Plane-wave PAW DFT in our DFT code, at 0 K, in a neutral periodic cell of 48 formula units, Al24Sc16In8N48, with a smooth cutoff centred at 570 eV (510 in HSE06). Structures were searched with the learned potential PET-MAD, and relaxed on the forces of r²SCAN+rVV10. The cations are in one fixed quasi-random arrangement. The cell's a and c are relaxed, and it keeps its hexagonal shape. Values in r²SCAN, PBEsol, LDA and HSE06 are each relaxed again in that functional, on its own lattice. Gaps are between the last filled and the first empty level on four k-points that include Γ, after a search for lower electronic states. Optical permittivities and Born charges are by perturbation theory, on k-points that our DFT code refines. The ions' harmonic response, the stiffness and the Berry phases are by finite differences on the k-point (¼, ¼, ¼), and in HSE06 on those four points.", "definitions": "Permittivities are relative and at fixed strain, stiffnesses are at fixed field, and piezoelectric constants are the proper ones. All are those of one domain, with no part from moving walls, hopping defects or a change of phase. Axis 3 is c, from a cation to the anion that it bonds along c, and the tensors are averaged about it. d33f = e33/C33 and e31f = e31 − e33·C13/C33 are a clamped film's, kt² = e33²/(e33² + ε₀·ε33·C33), and the sound speed is the longitudinal one at open circuit. The effective polar frequency is that at which one vibration with all the Born charges' strength would give the ions' part of the permittivity. The shifts are means along axis 3, for a field or a strain along it, and linearity is tested only there. Coordinations are Hoppe's effective ones.", "known_errors": ["Mean errors of r²SCAN+rVV10 against measurements at room temperature, with marks that were set beforehand: undoped wurtzites' stiffness, 5% on 15 values (mark 10%); undoped wurtzites' piezoelectric constants, 17% on 6 values (mark 20%); undoped wurtzites' static permittivity, 8% on 5 values (mark 15%); AlScN's stiffness, 5% on 14 values (mark 10%) and 8% on 6 changes with doping (mark 50%); AlScN's piezoelectric constants e, 10% on 11 values (mark 20%) and 22% on 2 changes with doping (mark 50%); AlScN's piezoelectric constants d, 13% on 7 values (mark 30%); d33 in wurtzite alloys other than AlScN, 57% on 4 values (mark 30%), which misses; their gain in d33, 37% on 6 changes with doping (mark 50%); AlN alloys' coupling, 36% on 7 values (mark 30%) and 65% on 2 changes with doping (mark 50%), which misses; AlN alloys' sound speed, 6% on 5 values (mark 7%) and 20% on 3 changes with doping (mark 50%); AlN alloys' static permittivity, 19% on 8 values (mark 20%); wurtzites' optical permittivity, 12% on 11 values (mark 10%) and 37% on 5 changes with doping (mark 50%), which misses.", "For AlN and its alloys alone, the sizes were off by these amounts: static permittivity −35 to +15% (9 values); constants e −13 to +24% (14 values); constants d −22 to +28% (9 values); coupling −4 to +94% (7 values); stiffness −16 to +14% (19 values); optical permittivity −6 to −3% (3 values).", "Most alloys' measured values are films' or resonators', and laboratories differ by up to about half, so that error may not all be the method's. Strained films, GaN's piezoelectric constants and hosts other than AlN, GaN and ZnO weren't checked against measurements.", "Against denser k-meshes, in three alloys, the semilocal permittivities, stiffnesses and e33 moved by 0.2% at most, and the shears' e by under 2%.", "In 8 polar cells VASP, along our DFT code's patterns of shifts, differed on average by 12.6% in the ions' part of ε33, 1.2% in e33 and 0.3% in C33.", "In 12 nitride alloys, the standard deviation between two or three quasi-random arrangements was 0 to 8% in e33, 1 to 12% in d33f and 0 to 5% in ε33."], "phases": {"wurtzite": {"static_permittivity_33": {"r²SCAN+rVV10": 13.19, "r²SCAN": 13.18, "PBEsol": 14.02, "LDA": 13.8, "HSE06": 12.86}, "static_permittivity_11": {"r²SCAN+rVV10": 9.94, "r²SCAN": 9.99, "PBEsol": 10.54, "LDA": 10.32, "HSE06": 9.69}, "optical_permittivity_33": {"r²SCAN+rVV10": 5.58, "r²SCAN": 5.56, "PBEsol": 6.13, "LDA": 6.05, "HSE06": 5.26}, "optical_permittivity_11": {"r²SCAN+rVV10": 5.31, "r²SCAN": 5.29, "PBEsol": 5.77, "LDA": 5.71, "HSE06": 5.02}, "e33_C_per_m2": {"r²SCAN+rVV10": 2.27, "r²SCAN": 2.16, "PBEsol": 2.31, "LDA": 2.46, "HSE06": 2.21}, "e31_C_per_m2": {"r²SCAN+rVV10": -0.7, "r²SCAN": -0.66, "PBEsol": -0.7, "LDA": -0.74, "HSE06": -0.67}, "e15_C_per_m2": {"r²SCAN+rVV10": -0.28, "r²SCAN": -0.26, "PBEsol": -0.28, "LDA": -0.3, "HSE06": -0.26}, "d33_pm_per_V": {"r²SCAN+rVV10": 20.5, "r²SCAN": 18.7, "PBEsol": 23.7, "LDA": 25.8, "HSE06": 19.3}, "d31_pm_per_V": {"r²SCAN+rVV10": -7.8, "r²SCAN": -7.1, "PBEsol": -8.9, "LDA": -9.7, "HSE06": -7.2}, "d15_pm_per_V": {"r²SCAN+rVV10": -3.2, "r²SCAN": -3.0, "PBEsol": -3.5, "LDA": -3.5, "HSE06": -2.9}, "d33f_pm_per_V": {"r²SCAN+rVV10": 10.98, "r²SCAN": 10.33, "PBEsol": 12.1, "LDA": 12.63, "HSE06": 10.59}, "e31f_C_per_m2": {"r²SCAN+rVV10": -2.09, "r²SCAN": -1.94, "PBEsol": -2.2, "LDA": -2.42, "HSE06": -2.0}, "thickness_coupling_kt2_percent": {"r²SCAN+rVV10": 17.6, "r²SCAN": 16.0, "PBEsol": 18.4, "LDA": 20.3, "HSE06": 17.1}, "C33_GPa": {"r²SCAN+rVV10": 206, "r²SCAN": 209, "PBEsol": 191, "LDA": 195, "HSE06": 209}, "C11_GPa": {"r²SCAN+rVV10": 283, "r²SCAN": 282, "PBEsol": 269, "LDA": 282, "HSE06": 288}, "C12_GPa": {"r²SCAN+rVV10": 143, "r²SCAN": 139, "PBEsol": 139, "LDA": 149, "HSE06": 141}, "C13_GPa": {"r²SCAN+rVV10": 127, "r²SCAN": 124, "PBEsol": 124, "LDA": 133, "HSE06": 126}, "C44_GPa": {"r²SCAN+rVV10": 88, "r²SCAN": 87, "PBEsol": 81, "LDA": 85, "HSE06": 90}, "sound_speed_along_c_km_per_s": {"r²SCAN+rVV10": 7.76, "r²SCAN": 7.76, "PBEsol": 7.49, "LDA": 7.56, "HSE06": 7.79}, "gap_eV": {"r²SCAN+rVV10": 3.16, "r²SCAN": 3.18, "PBEsol": 2.68, "LDA": 2.83, "HSE06": 3.92}, "lattice_constants_A": {"r²SCAN+rVV10": [3.327, 5.137], "r²SCAN": [3.33, 5.155], "PBEsol": [3.328, 5.131], "LDA": [3.303, 5.077], "HSE06": [3.326, 5.142]}, "what_explains_them_in_r²SCAN+rVV10": {"c_over_a": 1.544, "mean_u": 0.3924, "least_and_most_buckling_of_a_column_A": [0.39, 0.7], "volume_per_cation_site_A3": 24.61, "density_g_per_cm3": 4.157, "by_element": {"Al": {"coordination": 4.0, "bond_A": 1.912, "bader_charge_e": 2.49, "born_charge_11_33_e": [2.66, 2.71], "shift_against_N_pm_per_MV_per_cm": 0.25, "shift_against_N_pm_per_percent_of_strain": 0.91}, "Sc": {"coordination": 4.0, "bond_A": 2.085, "bader_charge_e": 1.89, "born_charge_11_33_e": [3.0, 3.29], "shift_against_N_pm_per_MV_per_cm": 0.45, "shift_against_N_pm_per_percent_of_strain": 2.24}, "In": {"coordination": 4.0, "bond_A": 2.14, "bader_charge_e": 1.53, "born_charge_11_33_e": [2.73, 3.01], "shift_against_N_pm_per_MV_per_cm": 0.39, "shift_against_N_pm_per_percent_of_strain": 1.51}, "N": {"coordination": 3.7, "bond_A": 1.981, "bader_charge_e": -2.13, "born_charge_11_33_e": [-2.79, -2.95]}}, "largest_shear_stress_that_the_held_shape_leaves_GPa": 0.6, "effective_polar_frequency_11_33_per_cm": [576, 475], "ions'_part_of_the_permittivity_33": {"linear": 7.61, "between fields of ±1 MV/cm": 7.6}, "with_the_ions_clamped": {"e33_C_per_m2": -0.6, "C33_GPa": 346}, "ions'_part_of_e33_C_per_m2": {"linear": 2.87, "between strains of ±0.5%": 2.87}}}}, "changes": {"from": "AlN with Sc on 33.3% of the cation sites, stress-free", "the wurtzite phase's static permittivity along c": {"r²SCAN+rVV10": 0.26, "r²SCAN": 0.29, "PBEsol": 0.11, "LDA": 0.04, "HSE06": 0.08, "methods_agree_on_the_sign": "too close to tell"}, "the wurtzite phase's e33, in C/m²": {"r²SCAN+rVV10": -0.25, "r²SCAN": -0.25, "PBEsol": -0.38, "LDA": -0.39, "HSE06": -0.32, "methods_agree_on_the_sign": "yes"}, "the wurtzite phase's d33 with its plane clamped, in pm/V": {"r²SCAN+rVV10": -1.08, "r²SCAN": -0.99, "PBEsol": -2.42, "LDA": -2.66, "HSE06": -1.58, "methods_agree_on_the_sign": "yes"}, "the wurtzite phase's thickness coupling kt², in %": {"r²SCAN+rVV10": -3.4, "r²SCAN": -3.3, "PBEsol": -5.6, "LDA": -6.1, "HSE06": -4.3, "methods_agree_on_the_sign": "yes"}, "the wurtzite phase's C33, in GPa": {"r²SCAN+rVV10": -3, "r²SCAN": -4, "PBEsol": 6, "LDA": 8, "HSE06": 1, "methods_agree_on_the_sign": "no"}}, "r²SCAN+rVV10_structure_of_the_wurtzite_phase": {"cell_A": [[9.98, 0.0, 0.0], [0.0, 11.523, 0.0], [0.0, 0.0, 10.273]], "fractional_positions": {"Al": "0.0007 0.0090 0.0021; 0.1658 0.2400 0.0080; 0.9951 0.1568 0.2480; 0.9954 0.0061 0.5009; 0.9952 0.1590 0.7559; 0.1595 0.9287 0.2539; 0.9965 0.4984 0.5068; 0.0008 0.6742 0.7538; 0.1596 0.9230 0.7513; 0.3382 0.1652 0.2561; 0.5045 0.4059 0.2631; 0.5118 0.2498 0.4991; 0.3410 0.4965 0.0156; 0.4956 0.7523 0.0059; 0.5041 0.9210 0.2525; 0.5010 0.7506 0.4994; 0.4967 0.9154 0.7520; 0.8364 0.2388 0.0035; 0.6674 0.1642 0.2516; 0.8319 0.2450 0.5014; 0.6723 0.1610 0.7525; 0.8344 0.9282 0.2493; 0.6692 0.4964 0.4979; 0.8415 0.9264 0.7565", "Sc": "0.1671 0.4081 0.2357; 0.0005 0.4952 0.9933; 0.1651 0.7580 0.9895; 0.1625 0.7575 0.5035; 0.3282 0.9984 0.0053; 0.4992 0.2508 0.0006; 0.3351 0.9970 0.4857; 0.3330 0.1606 0.7427; 0.5017 0.4120 0.7372; 0.3356 0.6754 0.2399; 0.3344 0.5020 0.4830; 0.3364 0.6702 0.7522; 0.6659 0.0005 0.9914; 0.8327 0.4037 0.2551; 0.8356 0.7612 0.9934; 0.6623 0.6700 0.2446", "In": "0.1586 0.2476 0.4934; 0.1694 0.4147 0.7612; 0.9996 0.6736 0.2486; 0.6679 0.0049 0.5041; 0.8352 0.4048 0.7426; 0.6639 0.4945 0.0055; 0.8288 0.7537 0.5023; 0.6666 0.6736 0.7526", "N": "0.9988 0.0015 0.1882; 0.1655 0.2267 0.1964; 0.9803 0.1597 0.4332; 0.1502 0.4253 0.4389; 0.9994 0.0029 0.6894; 0.1496 0.2388 0.7021; 0.0010 0.1684 0.9444; 0.1831 0.4056 0.9780; 0.9940 0.4972 0.1901; 0.1696 0.7746 0.1929; 0.0013 0.6540 0.4554; 0.1485 0.9296 0.4378; 0.0015 0.5165 0.6944; 0.1578 0.7602 0.7121; 0.9992 0.6659 0.9371; 0.1521 0.9317 0.9355; 0.3351 0.0024 0.2165; 0.5016 0.2461 0.2049; 0.3516 0.1745 0.4427; 0.5141 0.4082 0.4497; 0.3306 0.9859 0.6952; 0.5172 0.2359 0.6859; 0.3244 0.1679 0.9458; 0.4841 0.4189 0.9392; 0.3513 0.4917 0.2052; 0.4998 0.7693 0.1870; 0.3400 0.6795 0.4455; 0.5054 0.9032 0.4345; 0.3351 0.5038 0.6833; 0.4981 0.7653 0.6825; 0.3421 0.6576 0.9643; 0.4924 0.9038 0.9359; 0.6645 0.0042 0.2012; 0.8330 0.2297 0.1881; 0.6705 0.1810 0.4359; 0.8361 0.4116 0.4631; 0.6669 0.9965 0.7177; 0.8350 0.2249 0.6860; 0.6764 0.1726 0.9363; 0.8355 0.3953 0.9532; 0.6577 0.4889 0.2140; 0.8273 0.7718 0.1960; 0.6515 0.6576 0.4495; 0.8466 0.9272 0.4339; 0.6674 0.5022 0.6820; 0.8485 0.7662 0.7139; 0.6554 0.6757 0.9636; 0.8478 0.9338 0.9390"}}, "run_times": ["one phase's search with PET-MAD, and its r²SCAN+rVV10 relaxations in our DFT code, 2 runs (96 atoms): 124 to 160 s each on 8 vCPUs (AMD EPYC).", "r²SCAN+rVV10 relaxations and responses to fields and strains, for 1 phase, in our DFT code (96 atoms): 76 s on one H100.", "the phases relaxed again in r²SCAN, in our DFT code, with steps from PET-MAD (96 atoms): 70 s on 8 vCPUs (AMD EPYC).", "r²SCAN relaxations and responses to fields and strains, for 1 phase, in our DFT code (96 atoms): 42 s on one H200.", "the phases relaxed again in PBEsol, in our DFT code, with steps from PET-MAD (96 atoms): 39 s on 8 vCPUs (AMD EPYC).", "PBEsol relaxations and responses to fields and strains, for 1 phase, in our DFT code (96 atoms): 48 s on one H200.", "the phases relaxed again in LDA, in our DFT code, with steps from PET-MAD (96 atoms): 53 s on 8 vCPUs (AMD EPYC).", "LDA relaxations and responses to fields and strains, for 1 phase, in our DFT code (96 atoms): 40 s on one H200.", "HSE06 relaxations and responses to fields and strains, for 1 phase, in our DFT code (96 atoms): 148 s on one H200."]}